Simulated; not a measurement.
{"formula": "TlDySe2", "space_group": "R-3m", "property": "point defect", "of": {"defect": "interstitial H"}, "method": {"name": "DD-RSH-CAM supercell at one k-point, with the atoms held where r²SCAN+rVV10 left them after a search in PBEsol, and corrected for its size", "program": "VASP 6.6.1, with our DFT code for the band gap and the permittivities, our DFT code for the step to the valence-band top, and pydefect 0.10.1 for the correction", "known_error": "Hydrogen's levels were 0.13 eV from measured ones on average in eight semiconductors. Any check of this hybrid's levels against measurement, here or in the notes, used r²SCAN's step from the supercell's highest filled level to the valence-band top. None was repeated with the hybrid's own step, which is used here. That step is calculated in our DFT code, and is taken to be the same in VASP."}, "notes": ["Charges from +1 to −1 were calculated, in a supercell of 48 atoms whose images lie 11.5 Å apart. There, at one mean-value k-point, away from Γ, VASP relaxed ten defect structures with PBEsol, and then, with r²SCAN+rVV10, the best at each charge that the defect held. A relaxation stops, often at its first step in the second functional, once it is predicted to gain under 4 meV more in the first or 8 meV in the second, and that gain is counted. One that runs out of steps may have up to 50 meV left. The size correction (after Kumagai and Oba) uses a static permittivity of 19 to 25 by axis.", "Only its likeliest places were calculated, so a lower one may have been missed. Only the nearest neighbours are listed, so longer bonds may be left out.", "The remaining notes are on the crystal's structure and ground state.", "Dy is calculated as trivalent, with its 4f electrons held in the core, so their moment and levels are left out. Its PAW file is pslibrary's, regenerated with an added f projector that was set by agreement with VASP.", "The gap in r²SCAN+rVV10 is typically 20 to 30% too narrow, by our tests.", "The ground state's values with spin–orbit coupling are our DFT code's without it, plus the changes that VASP finds in r²SCAN, since our DFT code can't add it with our PAW files that hold 4f electrons in the core."], "values": {"host_band_gap_eV": 1.84, "stable_charges": [1, -1], "transition_levels": [{"charges": "+1/-1", "above_valence_band_eV": 0.47, "below_conduction_band_eV": 1.36}]}, "structure": {"cell": {"a": 4.127, "c": 23.085}, "sites": [["Tl", "3a", 0, 0, 0], ["Dy", "3b", 0, 0, 0.5], ["Se", "6c", 0, 0, 0.2353]], "relaxed_in": "r²SCAN+rVV10", "starting_structure": "a calculated one from the Materials Project"}, "ground_state": {"method": "r²SCAN+rVV10", "program": "our DFT code", "energy_above_hull_meV_per_atom": 0, "magnetic_order_without_4f_moments": "none"}, "notes_on_the_results": {"notes": ["VASP then ran DD-RSH-CAM on three of the defect's structures and on the perfect cell, with the atoms held. Those are the states that were stable in r²SCAN or might become so, and the hybrid hasn't tested any other charge. The valence-band top is the perfect cell's highest level, moved by DD-RSH-CAM's own step from its k-point to the true top, and the gap of 1.8 eV is DD-RSH-CAM's by our DFT code. These values leave out spin–orbit coupling, which narrows the ground state's gap by 0.09 eV. The 4f electrons of Dy are held in the core, so any band edge, level or trapping that they would bring is left out. The step from the perfect cell's highest filled level to the valence-band top is 0.74 eV, by two DD-RSH-CAM runs in our DFT code on r²SCAN+rVV10's structures: the perfect supercell at its one k-point, and the crystal's own cell on a k-mesh. Having only one k-point shifts that level, usually downwards through the exact exchange, and counting the step from it cancels that error. DD-RSH-CAM's share of exact exchange falls from 100% at short range to 13% at long range, which is the inverse of the crystal's electronic permittivity, and is half way between at 0.4 Å.", "As the Fermi level rises through the gap, the defect's charge goes from +1 to −1. (+1/−1) lies 0.47 eV above the valence-band top and 1.36 eV below the conduction-band bottom. It takes more than one electron at once (negative U), and there the charge 0 lies 0.46 eV higher by a hydrogen-like estimate.", "Counting from the valence-band top, the study from r²SCAN+rVV10's energies, in HSE06's gap of 1.7 eV, has (+1/−1) at 0.25 eV. That puts (+1/−1) 1.45 eV below HSE06's conduction-band bottom.", "At a charge of +1, it has 1 Se at 1.49 Å. At a charge of −1, it has 3 Dy at 2.22 Å and 1 Se at 2.55 Å."]}, "run_times": {"this_property": ["Our DFT code, r²SCAN DFPT permittivity and Born charges with their ground state (4 atoms, 196 k-points, 256-point k-mesh for the field's response in a reduced basis, 2,376-point k-mesh for the sum of the electric susceptibility): 4.0 min on 4 vCPUs (AMD EPYC).", "Our DFT code, RPA@r²SCAN dielectric matrix at one q-point with its ground state (4 atoms, 4 k-points, 1,019 empty bands, 150 eV screening cutoff): 10 s on 16 vCPUs (Intel Xeon).", "Our DFT code, DD-RSH-CAM single point (4 atoms, 196 k-points): 49 s on 16 vCPUs (Intel Xeon).", "Our DFT code, DD-RSH-CAM's screened stand-in single point with band energies (4 atoms, 196 k-points, bands at 3 k-points): 60 s on 16 vCPUs (Intel Xeon).", "Our DFT code, r²SCAN single point, 2 runs (4 atoms): 5 s (100 k-points) and 6 s (392 k-points) on 4 vCPUs (AMD EPYC).", "Our DFT code, r²SCAN single point with band energies, 4 runs (4 atoms): from 5 s (100 k-points, bands at 26 k-points) to 7 s (196 k-points, bands at 4 k-points) on 4 vCPUs, summing to 23 s.", "Our DFT code, HSE06 single point with band energies (4 atoms, 196 k-points, bands at 3 k-points): 51 s on 16 vCPUs (Intel Xeon).", "Our DFT code, r²SCAN DFPT Γ-point phonons, permittivity and Born charges with their ground state (4 atoms, 196 k-points, 256-point k-mesh for the field's response in a reduced basis, 2,376-point k-mesh for the sum of the electric susceptibility): 2.6 min on 16 vCPUs (Intel Xeon).", "pydefect, finite-size charge corrections, 17 runs: 2 to 3 s each on 4 vCPUs, summing to 37 s.", "Our DFT code, DD-RSH-CAM single point of the perfect supercell for the step to the valence-band top (48 atoms, 1 k-point): 84 s on 16 vCPUs (Intel Xeon).", "Our DFT code, DD-RSH-CAM single point with band edges for the step to the valence-band top (4 atoms, 196 k-points): 43 s on 16 vCPUs (Intel Xeon).", "Its runs, timed or not, include those on the perfect crystal, and the semilocal search for the defect's structures."]}}